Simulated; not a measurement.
{"formula": "V2ZnAl", "space_group": "P4/mmm", "property": "Bader charges", "method": {"name": "r²SCAN, with Bader's analysis of the density", "program": "our DFT code", "known_error": "In our tests on over 100 crystals, our DFT code's and VASP's mean charges of an element differed by 0.01 e in the median, and by about 0.3 e at most, in perchlorates, where our DFT code's match a calculation with all the electrons."}, "notes": ["A Bader charge is not an oxidation state: in a salt it's usually smaller, and in an alloy it also counts how the atoms share the space.", "Our own script averages the atoms' charges, and gives any maximum of the density on a bond between two like atoms of a non-metal or metalloid to those atoms.", "Electrons between the atoms, as in an electride, count as an atom's unless the density has a maximum there.", "The remaining notes are on the crystal's structure and ground state.", "r²SCAN can give a metal moments that are too large, or that the real one lacks, and can choose the wrong order.", "r²SCAN's large moments on V made several metals' volumes over 5% too large in our tests."], "structure": {"cell": {"a": 2.666, "c": 8.027}, "sites": [["V", "2g", 0, 0, 0.2525], ["Zn", "1c", 0.5, 0.5, 0], ["Al", "1d", 0.5, 0.5, 0.5]], "relaxed_in": "r²SCAN", "starting_structure": "a calculated one from the Alexandria database"}, "values": {"mean_charges_e": {"V": 0.41, "Zn": -0.59, "Al": -0.22}, "mean_basin_volumes_Å3": {"V": 13.1, "Zn": 16.0, "Al": 14.9}}, "ground_state": {"method": "r²SCAN", "program": "our DFT code", "energy_above_hull_meV_per_atom": 0, "magnetic_order": "antiferromagnetic"}, "run_times": {"this_property": ["Our DFT code, r²SCAN single point with Bader charges (8 atoms, 768 k-points, spin-polarised): 24 s on 4 vCPUs (AMD EPYC)."]}}